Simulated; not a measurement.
{"formula": "BaGeB2Se6", "space_group": "P1", "property": "second-order optical susceptibility", "method": {"name": "r²SCAN perturbation theory to third order, for the electrons at low frequency with the ions held", "program": "The DFT code, with our own scripts for the figures over directions", "known_error": "In our tests on 17 crystals with gaps over 1.5 eV in r²SCAN, a main entry was typically 15% from the one measured with infrared light and at worst 3 times it, in NaNO₂, and small entries were far rougher."}, "notes": ["The response has local fields but no excitons, and keeps r²SCAN's own gap, which is about 2.2 eV on its k-mesh, though a mesh can miss the band edges.", "d is half of χ⁽²⁾, in Voigt's notation with x along a and y in the plane of a and b. Symmetry, and Kleinman's at low frequency, gives the entries that aren't listed, and all change sign in the inverted crystal.", "A powder's d is Kurtz and Perry's root mean square over orientations, which ignores phase matching. The largest d is a size, without its sign.", "The remaining notes are on the crystal's structure and ground state.", "The gap in r²SCAN is typically 20 to 30% too narrow, by our tests."], "structure": {"cell": {"a": 6.151, "b": 6.289, "c": 6.422, "alpha": 102.78, "beta": 98.16, "gamma": 100.88}, "sites": [["Ba", "1a", 0, 0, 0], ["Ge", "1a", 0.4555, 0.2016, 0.5928], ["B", "1a", 0.185, 0.6051, 0.4301], ["B", "1a", 0.6118, 0.4665, 0.1904], ["Se", "1a", 0.1144, 0.3165, 0.5376], ["Se", "1a", 0.3106, 0.565, 0.1492], ["Se", "1a", 0.3901, 0.8558, 0.6922], ["Se", "1a", 0.5648, 0.1526, 0.2479], ["Se", "1a", 0.7351, 0.4302, 0.8992], ["Se", "1a", 0.8817, 0.7108, 0.3939]], "relaxed_in": "r²SCAN", "starting_structure": "a guess, made by putting other elements into another crystal's structure, and relaxing or resizing it with learned potentials"}, "values": {"powder_d_pm_per_V": 31.5, "largest_d_with_pump_and_harmonic_polarised_alike_pm_per_V": 52.4, "light_polarised_for_that_d": "at θ = 88° from z and φ = −97° from x", "d_pm_per_V": {"d22": -50.5, "d13": 30.3, "d11": -24.5, "d16": 18.9, "d12": -10.0, "d23": 9.51, "d33": -7.6, "d31": -7.27, "d14": 6.09, "d32": 2.02}, "refractive_indices_for_light_polarised": {"at θ = 68° from z and φ = 163° from x": 2.535, "at θ = 79° from z and φ = −103° from x": 2.574, "at θ = 25° from z and φ = 12° from x": 2.715}, "miller_ratio_pm_per_V": 0.161}, "ground_state": {"method": "r²SCAN", "program": "dft", "energy_above_hull_meV_per_atom": 0, "magnetic_order": "none"}, "notes_on_the_results": {"notes": ["Miller's ratio is the powder's d over the cube of the mean linear susceptibility. The run bounds its own numerical error at 0.03 pm/V in an entry of d."]}, "run_times": {"this_property": ["r²SCAN DFPT Raman tensors and χ⁽²⁾ with their ground state (10 atoms, 4×4×4 k-mesh, 5×5×5 k-mesh for the density and further k-points of its own for the field's response): 6.2 min on 16 vCPUs (AMD EPYC)."]}}